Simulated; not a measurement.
{"step": "H in the O vacancy → the vacancy + H on a nearby anion, in a cell of charge +1", "site": "a vacancy of O", "place": "1.1 Å into the amorphous Al₂O₃ from interface 1, the Ga face, (0001), of GaN under Al₂O₃", "stack": "Al₂O₃ on GaN(0001)", "series": ["the reactions of one O vacancy (at O154, a vacancy of O) in a stack of Al₂O₃ on GaN(0001), by the reagent", "the step H in the O vacancy → the vacancy + H on a nearby anion, in a cell of charge +1, at the O vacancy of amorphous Al₂O₃ in a stack of Al₂O₃ on GaN(0001), by its depth at interface 1, the Ga face, (0001), of GaN under Al₂O₃"], "model": "The clean cell has 285 atoms and is 11.5 × 11.5 Å in the plane. It repeats 13 Å of GaN and 11 Å of amorphous Al₂O₃, with no vacuum. The cell is a periodic stack of 13 Å of GaN(0001), at its own r²SCAN lattice in the plane, and 11 Å of amorphous Al₂O₃, of about 3.2 g/cm³. The channel's two faces have 14 Ga–O, 12 N–Al, 3 N–H and 1 Ga–H bonds. The film has just enough oxygen to close every shell. The learned potentials NEP89 and PET-MAD melted the film and cooled it over about 110 ps, with restraints that kept the faces' chosen bonds, the layers and a small dipole, and hindered its crystallising. It was chosen from several such quenches for a clean gap and a weak field in the channel, in r²SCAN. r²SCAN made and undid 24 defects in it, to let it settle, and relaxed its atoms and its period. A real interface has many local structures, and this is only one model. The disorder of so small a cell leaves a built-in field of about 0.9 V/nm in the film, in HSE06, which shifts its levels with depth. The Al₂O₃ has partly ordered, following the crystal, with its O in five planes, so it is no true glass, though its band edges are taken as the glass's.", "method": "Plane-wave PAW DFT in our DFT code, with waves that fade out about a cutoff of 510 eV and end at 561, the one k-point (¼, ¼, ¼) and 0.01 eV of Gaussian smearing. A model of springs sketched routes for this step, with its possible partners and the sides from which they meet. A learned potential followed those, and proposed 4 routes. The meta-GGA r²SCAN took a single point at each one's top, and relaxed the ends of each, with all atoms free in a fixed lattice. It ran a climbing-image nudged elastic band of five inner images on 1 of them. The screened hybrid HSE06 then relaxed that route's ends and band again. The values in the double range-separated hybrid HISS are single points on HSE06's structures. A charge's periodic images are removed by this study's own solution of Komsa and Pasquarello's model for layered dielectrics. A band edge is the bulk's in the same functional, lined up by the potential in its layer. Every functional's start, top and end were solved with a search for lower electronic states. This is one step at one site of one model, and another mechanism can be lower. The energies have no vibrations, tunnelling or temperature.", "known_errors": "Against 10 measured activation energies of H₂'s reaction with dangling bonds and of the H's loss, with zero-point terms, HSE06 was 0.35 eV off on average (16% of their size). That missed our marks, but beat predicting no change between like cases. The others' mean misses were: HISS 0.36 eV (17%), r²SCAN 0.39 eV (18%). At the Si and Ge of a channel, its barriers counted from H₂ in the gas were on average 0.33 eV too low (21%), and its energies to free an H atom 0.48 eV too high (18%). Some of the measured barriers count from H₂ dissolved in the oxide, which could move that first error by 0.1 eV (6%) either way. Those are all in Si, SiGe, SiC or SiO₂, and no other material's, passivant's or step's energy was checked. In 162 cases drawn at random, a wider search from another seed found a top over 0.1 eV lower in r²SCAN for 11, by up to 1.05 eV (65% of its barrier). In 124 cases, VASP's r²SCAN barrier on the same structures differed by 0.01 eV on average (0.9%).", "conventions": "The reaction energy is the end's less the start's. Each is this route's own local minimum, with the reactants or the products side by side, and their lowest form can lie well under it. Atoms keep their numbers in the clean stack, but for added ones and the site's own H, which follow those, and z runs across the layers. Each near atom is given in one periodic image, so a bond may cross the cell's edge. An IAO charge is an atom's charge in our DFT code's intrinsic atomic orbitals. This thin cell's gap is wider than the bulk's, so it can hold a carrier on atoms that it would leave in a thick layer.", "bonds_in_HSE06": {"broken": ["O197–Al275", "Al276–H286"], "formed": ["O197–H286"]}, "barrier_eV": {"HSE06": 1.9, "HISS": 2.17, "r²SCAN": 1.89}, "reverse_barrier_eV": {"HSE06": 0.69, "HISS": 0.76, "r²SCAN": 0.62}, "reaction_energy_eV": {"HSE06": 1.2, "HISS": 1.41, "r²SCAN": 1.26}, "agreement_of_the_functionals": {"spread_of_the_barrier": "0.28 eV, or 15% of HSE06's barrier", "all_give_the_reaction_energy_one_sign": true}, "paths": {"HSE06": {"distance_along_it_angstrom": [0.0, 0.59, 1.11, 1.74, 2.37, 2.9, 3.6], "uncorrected_energy_eV": [0.0, 0.12, 0.63, 1.89, 1.34, 1.21, 1.17], "lengths_angstrom": {"O197–Al275": [1.94, 1.96, 2.01, 2.08, 2.2, 2.38, 2.75], "O197–H286": [2.8, 2.44, 2.02, 1.28, 0.98, 0.97, 0.97], "Al275–H286": [2.58, 2.4, 2.32, 2.21, 2.41, 2.71, 3.26], "Al276–H286": [1.66, 1.61, 1.64, 2.03, 2.49, 2.76, 3.08]}}, "r²SCAN": {"distance_along_it_angstrom": [0.0, 0.58, 1.09, 1.73, 2.34, 2.96, 3.6], "uncorrected_energy_eV": [0.0, 0.13, 0.67, 1.87, 1.4, 1.26, 1.23], "lengths_angstrom": {"O197–Al275": [1.95, 1.96, 2.01, 2.08, 2.19, 2.43, 2.78], "O197–H286": [2.82, 2.45, 2.03, 1.29, 0.99, 0.98, 0.98], "Al275–H286": [2.59, 2.4, 2.32, 2.22, 2.42, 2.81, 3.32], "Al276–H286": [1.67, 1.62, 1.66, 2.04, 2.5, 2.82, 3.13]}}}, "hydrogen's_vibrations_in_r²SCAN": {"moving_atoms_with_all_others_held": ["H286"], "harmonic_modes_per_cm": {"start": [698, 753, 1479], "top": ["1226i", 1008, 1120], "end": [578, 1113, 3479]}, "zero_point_energy_to_add_eV": {"barrier": {"H": -0.05, "D": -0.035}, "reverse_barrier": {"H": -0.189, "D": -0.133}, "reaction_energy": {"H": 0.139, "D": 0.098}}}, "rates": {"about": "Estimates as (kT/h) exp(−barrier/kT), with any zero-point term above, and with no entropy or tunnelling. They are for atoms that already lie as at that end, so the supply of a reactant isn't in them. A barrier under 0.15 eV has none, nor has a path with no top between its ends, or an end that is held or that lies over a dip. The isotope ratio is from the harmonic partition functions of the modes above. An error of 0.1 eV is a factor of 18 at 125 °C, and of 6 at 400 °C.", "forward at 125 °C": {"log10_per_second": {"HSE06": -10.5, "HISS": -13.9, "r²SCAN": -10.4}, "spread_in_decades": 3.5, "rate_over_that_with_D_for_every_moving_H": 1.7}, "forward at 400 °C": {"log10_per_second": {"HSE06": -0.7, "HISS": -2.7, "r²SCAN": -0.6}, "spread_in_decades": 2.1, "rate_over_that_with_D_for_every_moving_H": 1.5}, "reverse at 125 °C": {"log10_per_second": {"HSE06": 6.6, "HISS": 5.7, "r²SCAN": 7.5}, "spread_in_decades": 1.8, "rate_over_that_with_D_for_every_moving_H": 5.4}, "reverse at 400 °C": {"log10_per_second": {"HSE06": 9.4, "HISS": 8.9, "r²SCAN": 9.9}, "spread_in_decades": 1.0, "rate_over_that_with_D_for_every_moving_H": 2.8}}, "electrons_in_HSE06": {"gap of GaN, eV": 3.21, "start": {"iao_charges": {"H286": -0.23, "Al276": 1.22, "Ga139": 0.91, "Al275": 1.3, "O197": -0.88}, "localised orbitals over the valence edge of GaN": [{"eV": 4.04, "spin": "both", "filling": 0.0, "largest_shares": {"Ga139": 0.18, "H286": 0.11, "Al276": 0.05, "N125": 0.04}}]}, "top": {"iao_charges": {"H286": 0.18, "Al276": 0.9, "Ga139": 0.81, "Al275": 1.27, "O197": -0.78}, "localised orbitals over the valence edge of GaN": [{"eV": 0.25, "spin": "both", "filling": 1.0, "largest_shares": {"H286": 0.27, "Al276": 0.21, "O197": 0.14, "Ga139": 0.07}}, {"eV": 3.45, "spin": "both", "filling": 0.0, "largest_shares": {"Ga139": 0.26, "H286": 0.1, "Al276": 0.06, "N134": 0.05}}]}, "end": {"iao_charges": {"H286": 0.41, "Al276": 0.99, "Ga139": 0.56, "Al275": 1.29, "O197": -0.75}, "localised orbitals over the valence edge of GaN": [{"eV": 0.26, "spin": "both", "filling": 1.0, "largest_shares": {"Al276": 0.27, "Ga139": 0.23, "N124": 0.09, "N134": 0.06}}, {"eV": 4.17, "spin": "both", "filling": 0.0, "largest_shares": {"Ga139": 0.13, "Al276": 0.13, "N125": 0.03, "N134": 0.02}}]}}, "ends_in_HSE06": {"start": [{"atom": "H286", "bonds_angstrom": {"Al276": 1.655}}, {"atom": "Al276", "bonds_angstrom": {"H286": 1.655, "O153": 1.746, "O206": 1.765, "O234": 1.778}, "bond_angles_degrees": [89.9, 98.8, 108.6, 110.7, 120.0, 121.3]}, {"atom": "Ga139", "bonds_angstrom": {"N134": 1.892, "N124": 1.892, "N125": 1.894}, "bond_angles_degrees": [114.5, 115.7, 117.0]}, {"atom": "Al275", "bonds_angstrom": {"O176": 1.798, "O165": 1.864, "O151": 1.89, "O197": 1.942, "O267": 2.03}}, {"atom": "O197", "bonds_angstrom": {"Al178": 1.811, "Al230": 1.863, "Al275": 1.942}, "bond_angles_degrees": [93.7, 125.3, 132.5]}], "end": [{"atom": "H286", "bonds_angstrom": {"O197": 0.972}}, {"atom": "Al276", "bonds_angstrom": {"O153": 1.767, "O234": 1.817, "O206": 1.82}, "bond_angles_degrees": [88.6, 94.6, 101.0]}, {"atom": "Ga139", "bonds_angstrom": {"N124": 1.972, "N134": 2.0, "N125": 2.036}, "bond_angles_degrees": [101.1, 102.2, 107.6]}, {"atom": "Al275", "bonds_angstrom": {"O165": 1.763, "O176": 1.789, "O151": 1.827, "O267": 1.936}, "bond_angles_degrees": [88.6, 88.9, 100.0, 103.0, 104.8, 161.5]}, {"atom": "O197", "bonds_angstrom": {"H286": 0.972, "Al178": 1.875, "Al230": 1.92}, "bond_angles_degrees": [99.9, 104.6, 145.2]}]}, "near_atoms_in_HSE06_angstrom": {"start": {"H286": [-0.38, -0.83, -1.1], "O197": [-0.21, 1.12, 0.89], "Al276": [0.1, -2.18, -0.29], "Al275": [-1.9, 0.98, -0.06], "Al178": [0.1, 0.49, 2.56], "Al230": [0.29, 2.69, 0.03], "O151": [-1.1, 2.28, -1.18], "O267": [-2.66, -0.68, 0.82], "O206": [1.69, -2.27, 0.49], "O207": [1.83, -0.14, 2.52], "O158": [1.69, 2.4, -1.2], "Ga139": [-0.48, -0.12, -3.34], "O234": [-1.08, -3.16, 0.61], "O170": [-1.6, 0.54, 3.15], "O165": [-3.2, 0.58, -1.33], "O278": [3.44, 1.08, 0.72], "O153": [0.3, -3.49, -1.43], "O176": [-2.94, 1.97, 1.01], "O225": [-0.83, 3.8, 0.95], "N124": [0.88, -1.38, -3.73], "Al218": [3.27, 0.82, 2.41], "Al228": [3.28, 2.55, -0.29], "O212": [1.85, 3.74, 0.88], "Al211": [-4.16, -0.71, -0.58], "N134": [-2.25, -0.63, -3.74], "Al186": [-2.59, 3.68, 1.14], "Al204": [-4.41, 1.31, 1.7]}, "top, those over 0.1 Å from the start": {"H286": [0.0, 0.0, 0.0], "O197": [-0.15, 0.98, 0.81], "Al276": [0.11, -2.0, -0.31], "Al275": [-1.99, 0.94, -0.15], "Al178": [0.12, 0.38, 2.6], "Ga139": [-0.47, -0.12, -3.21], "O153": [0.27, -3.36, -1.44], "O225": [-0.81, 3.71, 1.0]}, "end, those over 0.1 Å from the start": {"H286": [0.99, 0.69, 0.57], "O197": [0.27, 1.18, 1.01], "Al276": [0.04, -2.05, -0.48], "Al275": [-2.15, 0.95, -0.27], "Al178": [0.19, 0.43, 2.73], "Al230": [0.31, 2.81, 0.0], "O206": [1.6, -2.2, 0.45], "O207": [1.9, -0.2, 2.62], "Ga139": [-0.48, -0.26, -2.88], "O234": [-1.08, -3.02, 0.57], "O165": [-3.45, 0.59, -1.4], "O278": [3.34, 1.07, 0.71], "Al211": [-4.31, -0.76, -0.63]}}, "run_times": ["r²SCAN relaxation in our DFT code (285 atoms): 92 s on 16 vCPUs (AMD EPYC).", "r²SCAN single point with a search for lower states in our DFT code, 4 runs (285 atoms): 141 to 884 s each on 16 vCPUs (AMD EPYC, Intel Xeon).", "sketches of the reaction's routes from a model of springs: 3 s on 2 vCPUs (AMD EPYC).", "searches for saddles and their ends with a learned potential, and not DFT (285 atoms): 101 s on one shared H100.", "r²SCAN single point in our DFT code, 4 runs (285 atoms): 40 to 139 s each on 16 vCPUs (AMD EPYC, Intel Xeon).", "r²SCAN relaxation of a reaction's end in our DFT code, 5 runs (285 atoms): 76 to 305 s each on 16 vCPUs (AMD EPYC, Intel Xeon).", "r²SCAN relaxation of a reaction's end in our DFT code, 3 runs (285 atoms): 11 to 21 s each on one H100.", "r²SCAN elastic band in our DFT code (285 atoms): 54 s on one H100.", "HSE06 relaxation in our DFT code (285 atoms): 342 s on 16 vCPUs (AMD EPYC).", "HSE06 single point with a search for lower states in our DFT code (285 atoms): 611 s on 32 vCPUs (AMD EPYC).", "HSE06 relaxation of a reaction's end in our DFT code, 2 runs (285 atoms): 15 to 16 s each on one H100.", "HSE06 elastic band in our DFT code (285 atoms): 104 s on one H100.", "HSE06 single point with a search for lower states in our DFT code, 3 runs (285 atoms): 42 to 51 s each on one H100.", "HISS single point with a search for lower states in our DFT code, 3 runs (285 atoms): 64 to 80 s each on one H100.", "HISS single point with a search for lower states in our DFT code (285 atoms): 607 s on 32 vCPUs (AMD EPYC).", "r²SCAN displacements of hydrogen in our DFT code, 3 runs (285 atoms): 217 to 548 s each on 16 vCPUs (AMD EPYC, Intel Xeon)."]}